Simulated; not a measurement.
{"formula": "Cd8Te7Se", "space_group": "F-43m", "property": "surface energy and band edges", "of": {"face": "(2 1 0)", "terminations": ["half a plane of Te, with Cd at 0.64 Å beneath it as cut", "half a plane of Te, with Cd at 0.64 Å beneath it as cut"]}, "method": {"name": "r²SCAN+rVV10 on a slab, with HSE06 for the band edges that are marked so", "program": "dft", "known_error": "In our tests on ten faces, ionisation energies were on average 0.4 eV off in HSE06 and 0.8 in r²SCAN, and up to 1.1 and 1.7 too low (MgO), and seven faces' affinities 0.3 and 0.4 eV off on average, and up to 0.9 and 1.2; the surface energy is untested."}, "notes": ["The band edges are the crystal's own, and leave out the face's states in the gap, which either side may hold.", "The cut leaves half of one plane on each side, and a face that ends in a whole plane can have very different values.", "The cut breaks 7.5 Cd–Te (2.81 to 2.83 Å) and 1.1 Cd–Se (2.69 Å) bonds per nm², for the two new faces together.", "The slab's two sides end in the same planes, but their atoms may lie differently, so its energy and stress are their means, and any pair of numbers has one for each.", "The slab is bare and stoichiometric. A learned potential (PET-OMat) chose its cut and starting positions, from which r²SCAN+rVV10 relaxed it, with its middle held. A reconstruction may have been missed.", "The remaining notes are on the crystal's structure and ground state.", "Without spin–orbit coupling, a narrow gap in r²SCAN+rVV10 of a compound of Sb, Te, Hg or Tl can be too wide as well as too narrow.", "With spin–orbit coupling a gap in r²SCAN+rVV10 is usually too narrow, so it needn't be nearer the real one than the gap without."], "caution": "Some of these results are doubtful; see the notes after them.", "values": {"mean_surface_energy_J_per_m2": 0.56, "ionisation_energy_eV": [5.98, 5.92], "electron_affinity_eV": [5.0, 4.94], "ionisation_energy_hse06_eV": [6.23, 6.17], "electron_affinity_hse06_eV": [4.83, 4.78], "filled_surface_states_above_valence_top_eV": 0.74, "mean_tensile_surface_stress_averaged_over_directions_N_per_m": 0.2, "outer_atoms_move_out_from_slab_middle_A": [{"Te": 0.31}, {"Te": 0.16}]}, "structure": {"cell": {"a": 12.931}, "sites": [["Cd", "16e", 0.1254, 0.1254, 0.1254], ["Cd", "16e", 0.6201, 0.6201, 0.6201], ["Te", "4a", 0, 0, 0], ["Te", "24g", 0.5011, 0.25, 0.25], ["Se", "4b", 0.5, 0.5, 0.5]], "relaxed_in": "r²SCAN+rVV10", "starting_structure": "an ordered model of a disordered alloy, made by putting other elements into a structure from the Materials Project or the Crystallography Open Database and relaxing it with the learned potential PET-OMat", "slab": {"atoms": 96, "thickness_A": 17.3, "surface_cell": {"a": 12.93, "b": 15.84, "gamma": 114.1}}}, "ground_state": {"method": "r²SCAN+rVV10", "program": "dft", "energy_above_hull_meV_per_atom": 7, "magnetic_order": "none"}, "notes_on_the_results": {"notes": ["Relaxing moves Cd atoms by up to 1.5 Å, so the values are of a face that has rearranged, and may no longer end as it was cut.", "The values leave out spin–orbit coupling, which takes the crystal's gap from 0.98 to 0.73 eV, and can move both band edges.", "Another cut of this face gives 0.57 J/m², as the mean of its two sides.", "The remaining notes are on the crystal's structure and ground state.", "The ground state's band edges weren't searched for again with spin–orbit coupling, so its gap with that may be too wide."]}, "run_times": {"this_property": ["The learned potential PET-OMat, first guess at the structure, which DFT may not use (16 atoms): 8 s on 4 vCPUs (Intel Xeon).", "The learned potential PET-OMat, screening and relaxations of candidate slabs, 4 runs (at most 128 atoms): from 54 s (1 face) to 2.8 min (7 faces) on 16 vCPUs, summing to 7.4 min.", "r²SCAN+rVV10 single point, 26 runs: from 23 s (32 atoms, 4 k-points, cell with vacuum) to 11 min (96 atoms, 20 k-points, cell with vacuum) on 16 vCPUs (AMD EPYC), summing to 98 min.", "r²SCAN+rVV10 single point, 5 runs: from 71 s (16 atoms, 72 k-points) to 5.3 min (48 atoms, 12 k-points, cell with vacuum) on 4 vCPUs, summing to 12 min.", "r²SCAN+rVV10 single point, 2 runs (cell with vacuum): 6 s (64 atoms, 6 k-points) and 6 s (48 atoms, 12 k-points) on one H100 GPU.", "r²SCAN+rVV10 relaxation in a fixed cell, 2 runs (cell with vacuum): 6 s (48 atoms, 6 k-points, 4 steps) and 8 s (64 atoms, 4 k-points, 6 steps) on one H100 GPU.", "r²SCAN+rVV10 relaxation in a fixed cell, 8 runs (cell with vacuum): from 57 s (32 atoms, 9 k-points, 6 steps) to 5.4 min (96 atoms, 4 k-points, 8 steps) on 16 vCPUs, summing to 27 min.", "r²SCAN+rVV10 single point with band energies, 5 runs (cell with vacuum): from 2.3 min (48 atoms, 16 k-points, bands at 12 k-points) to 11 min (80 atoms, 12 k-points, bands at 12 k-points) on 16 vCPUs (AMD EPYC), summing to 37 min.", "r²SCAN+rVV10 single point with band energies, 2 runs (16 atoms, bands at 1 k-point): 12 s (3×3×3 k-mesh) and 19 s (4×4×4 k-mesh) on 4 vCPUs (AMD EPYC).", "HSE06 single point (16 atoms, 3×3×3 k-mesh): 41 s on 16 vCPUs (AMD EPYC).", "HSE06 single point, 3 runs (4 k-points, cell with vacuum): from 23 min (48 atoms) to 4.7 h (64 atoms) on 32 vCPUs, summing to 6.0 h.", "HSE06 single point (32 atoms, 4 k-points, cell with vacuum): 37 min on 16 vCPUs (AMD EPYC).", "HSE06 single point, out of memory (64 atoms, 4 k-points, cell with vacuum): 21 s on 16 vCPUs (AMD EPYC).", "Together these used 250 vCPU-hours and 27 s of an H100.", "These runs were for 8 cuts of its faces together."]}}